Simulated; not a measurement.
{"formula": "Rb3Y3PuS8", "space_group": "R-3m", "property": "electric field gradients and quadrupole couplings", "method": {"name": "r²SCAN+rVV10", "program": "dft", "known_error": "In our tests on 74 crystals, none a known magnet or with a U, 83 quadrupole couplings lay typically 10% from the measured ones, but small ones can be far off, and in four salts with nearly degenerate d orbitals Fe's Mössbauer splittings were mostly 1.6 to 3 times too large."}, "notes": ["The gradients are for atoms at rest. Vzz is the tensor's principal value of largest size. A coupling is the size of eQVzz/h, for the isotope's tabulated quadrupole moment Q (Stone, IAEA, INDC(NDS)-0833, 2021). A site's number counts its element's sites in the structure's order.", "Spin–orbit coupling is left out, which can move the gradients at and beside Pu. In our tests it moved some heavy elements' by next to nothing, and Bi's in Bi₂Se₃ by over half.", "The remaining notes are on the crystal's structure and ground state.", "A partly filled 5f shell has several states in r²SCAN, and a calculation can end in one that is up to 0.1 eV per atom above the lowest, with another gap and another ranking of the magnetic orders.", "r²SCAN puts the filled 5f levels of plutonium too high and the empty ones too low, so the real gap may be much wider than r²SCAN's.", "r²SCAN+rVV10 can choose the wrong magnetic order, or give one to a crystal that really has none."], "caution": "Some of these results are doubtful; see the notes after them.", "structure": {"cell": {"a": 8.03, "c": 23.124}, "sites": [["Rb", "9d", 0.5, 0, 0.5], ["Y", "9e", 0.5, 0, 0], ["Pu", "3a", 0, 0, 0], ["S", "6c", 0, 0, 0.2692], ["S", "18h", 0.1641, 0.8359, 0.0629]], "relaxed_in": "r²SCAN+rVV10", "starting_structure": "a calculated one from the Alexandria database"}, "values": {"sites": {"Rb": {"Vzz_1e21_V_per_m2": -6.18, "asymmetry": 0.43, "Vzz_axis": "along c", "isotope": "87Rb", "quadrupole_coupling_size_MHz": 20.0, "highest_NQR_line_MHz": 10.3}, "Y": {"Vzz_1e21_V_per_m2": 2.57, "asymmetry": 0.05}, "Pu": {"Vzz_1e21_V_per_m2": null}, "S1": {"Vzz_1e21_V_per_m2": 0.152, "asymmetry": 0.73, "isotope": "33S", "quadrupole_coupling_size_MHz": 0.255, "highest_NQR_line_MHz": 0.139}, "S2": {"Vzz_1e21_V_per_m2": 1.19, "asymmetry": 0.29, "isotope": "33S", "quadrupole_coupling_size_MHz": 2.0, "highest_NQR_line_MHz": 1.02}}}, "ground_state": {"method": "r²SCAN+rVV10", "program": "dft", "energy_above_hull_meV_per_atom": 16, "magnetic_order": "ferromagnetic", "kind_of_order_is_decided_in_this_method": false}, "notes_on_the_results": {"notes": ["In 10²¹ V/m², Vzz comes out as +19.9 (asymmetry 0.95) at Pu. That isn't given as a value, since the f shell may be partly filled, and this calculation can't be relied on for which of its orbitals are filled.", "The gradients are those of the magnetic state, whose order, uneven filling of the orbitals or slight distortion can give a site a gradient or an asymmetry that the structure's symmetry forbids. Where it makes a site's atoms differ, the largest is given. Vzz runs from +2.43 to +2.57 at Y and from −0.60 to +1.19 at S2. An NQR line leaves out the hyperfine field of that order, which would split it.", "Where the asymmetry is near 1, Vzz's sign and axis say little.", "The remaining notes are on the crystal's structure and ground state.", "The ground state's moments on plutonium are the spins alone, without the orbital moments that spin–orbit coupling brings. The real moments on plutonium, and their order, may be quite different, or they may vanish.", "The magnetic order is undecided, since the lowest states are too close to rank with confidence.", "The gap depends on the order: in r²SCAN+rVV10 and on the same k-points, another state, with opposed spins and no net moment, has a gap that is 0.14 eV wider."]}, "run_times": {"this_property": ["r²SCAN+rVV10 single point with electric field gradients (30 atoms, 64 k-points, spin-polarised): 3.5 min on 16 vCPUs (Intel Xeon)."]}}